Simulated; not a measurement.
{"formula": "PbSn3Te4", "space_group": "Cmmm", "property": "Seebeck coefficient against doping and temperature", "of": {"carriers": "holes"}, "method": {"name": "Boltzmann equation at a constant relaxation time, on HSE06's bands with spin–orbit coupling, as our own script fitted them to its levels and r²SCAN's", "program": "The DFT code and BoltzTraP2 26.3.1", "known_error": "In our tests on five undoped semimetals at 300 K, it had the wrong sign in two, and missed the measured coefficients by 8 to 79 μV/K, while it gave another, Fe₂VAl, a false gap of about 1 eV. In later tests with the DFT code on ScAs and WSi₂, whose bands overlap by over 1 eV, it had the right signs, and missed their small coefficients by up to 7 μV/K. In our tests on 16 doped crystals with gaps under 1 eV in r²SCAN, it missed 66 measured coefficients by 20 μV/K in the median, and nine in ten by under 70."}, "notes": ["BoltzTraP2 interpolated the bands from 562 k-points that symmetry leaves distinct, and misses further points near the edges by about 4 meV.", "The undoped values hang on the gap, and the coefficient above all on the assumption that electrons and holes have the same relaxation time.", "Each mass is that of one parabolic band with as many holes and the same conductivity or Seebeck coefficient. Those are of the holes alone, and count the undoped crystal's own among them.", "The values without an axis are for grains of all orientations side by side.", "While one sign of carrier conducts, the coefficient depends on how the relaxation time changes with energy, and not on its length. The second set of values has scattering in proportion to the density of states, which in doped crystals missed measurements by more, nearly always falling short, and sometimes had the wrong sign.", "Doping only moves the Fermi level in the static crystal's bands, which is crude at 10²¹ per cm³. Phonon drag and polarons are left out, and whether the crystal can be so doped or so heated isn't calculated.", "The remaining notes are on the crystal's structure and ground state.", "Without spin–orbit coupling, the gap in r²SCAN+rVV10 of a compound of Pb, Bi or Po can be far wider than the real one, as it is in PbTe and Bi₂Te₃.", "With spin–orbit coupling a gap in r²SCAN+rVV10 is usually too narrow, so it needn't be nearer the real one than the gap without."], "caution": "Some of these results are doubtful; see the notes after them.", "structure": {"cell": {"a": 9.016, "b": 12.749, "c": 4.507}, "sites": [["Pb", "2a", 0, 0, 0], ["Sn", "2b", 0.5, 0, 0], ["Sn", "4f", 0.25, 0.25, 0.5], ["Te", "4h", 0.2554, 0, 0.5], ["Te", "4i", 0, 0.2526, 0]], "relaxed_in": "r²SCAN+rVV10", "starting_structure": "a calculated one from the Alexandria database"}, "values": {"net_doping_per_cm3": [1e+18, 1e+19, 1e+20, 1e+21], "seebeck_coefficient_microvolt_per_K": {"300 K": [97, 84, 81, 36], "600 K": [60, 147, 161, 67], "900 K": [69, 131, 210, 92]}, "seebeck_coefficient_with_scattering_by_density_of_states_microvolt_per_K": {"300 K": [106, 29, -20, 20], "600 K": [57, 57, -13, 25], "900 K": [42, 46, 11, 19]}, "seebeck_coefficient_by_axis_microvolt_per_K": {"a": {"300 K": [94, 86, 80, 37], "600 K": [57, 146, 158, 68], "900 K": [66, 128, 208, 93]}, "b": {"300 K": [100, 80, 85, 35], "600 K": [64, 148, 167, 66], "900 K": [74, 137, 215, 90]}, "c": {"300 K": [99, 85, 78, 36], "600 K": [60, 147, 158, 68], "900 K": [68, 129, 208, 91]}}, "conductivity_over_relaxation_time_1e18_per_ohm_m_s": {"300 K": [0.89, 3.6, 21, 170], "600 K": [2.4, 3.7, 21, 160], "900 K": [5.4, 6.0, 20, 150]}, "conductivity_over_relaxation_time_by_axis_1e18_per_ohm_m_s": {"a": {"300 K": [0.94, 3.9, 22, 180], "600 K": [2.6, 4.0, 22, 170], "900 K": [5.8, 6.4, 21, 150]}, "b": {"300 K": [0.81, 3.2, 18, 170], "600 K": [2.1, 3.3, 19, 150], "900 K": [4.8, 5.3, 18, 140]}, "c": {"300 K": [0.93, 3.8, 22, 180], "600 K": [2.5, 3.9, 22, 160], "900 K": [5.6, 6.2, 21, 150]}}, "undoped_seebeck_coefficient_microvolt_per_K": {"300 K": 32, "600 K": 41, "900 K": 61}, "undoped_seebeck_coefficient_with_scattering_by_density_of_states_microvolt_per_K": {"300 K": 66, "600 K": 53, "900 K": 42}, "undoped_seebeck_coefficient_by_axis_microvolt_per_K": {"a": {"300 K": 26, "600 K": 38, "900 K": 58}, "b": {"300 K": 37, "600 K": 45, "900 K": 66}, "c": {"300 K": 34, "600 K": 41, "900 K": 60}}, "undoped_conductivity_over_relaxation_time_1e18_per_ohm_m_s": {"300 K": 0.77, "600 K": 2.4, "900 K": 5.3}, "undoped_conductivity_over_relaxation_time_by_axis_1e18_per_ohm_m_s": {"a": {"300 K": 0.81, "600 K": 2.5, "900 K": 5.7}, "b": {"300 K": 0.69, "600 K": 2.1, "900 K": 4.7}, "c": {"300 K": 0.79, "600 K": 2.5, "900 K": 5.6}}, "undoped_carriers_of_each_sign_per_cm3": {"300 K": 9.9e+17, "600 K": 4.3e+18, "900 K": 1.3e+19}, "fermi_level_below_the_valence_band_top_eV": {"300 K": [-0.01, 0.08, 0.28, 0.49], "600 K": [-0.01, 0.05, 0.24, 0.48], "900 K": [-0.01, 0.02, 0.18, 0.46]}, "conductivity_mass_in_electron_masses": {"300 K": [0.064, 0.078, 0.14, 0.16], "600 K": [0.086, 0.094, 0.14, 0.17], "900 K": [0.12, 0.12, 0.14, 0.19]}, "seebeck_mass_in_electron_masses": {"300 K": [0.14, 0.14, 0.6, 1.2], "600 K": [0.2, 0.23, 0.73, 1.2], "900 K": [0.45, 0.48, 0.81, 1.1]}, "highest_power_factor_over_relaxation_time_1e10_W_per_m_K2_s": {"300 K": 52, "600 K": 110, "900 K": 160}, "doping_at_that_power_factor_per_cm3": {"300 K": 4e+20, "600 K": 4e+20, "900 K": 5e+20}, "seebeck_coefficient_at_that_power_factor_microvolt_per_K": {"300 K": 86, "600 K": 122, "900 K": 143}, "with_a_coefficient_of_at_least_100_microvolt_per_K": {"highest_power_factor_over_relaxation_time_1e10_W_per_m_K2_s": {"300 K": 2.6}, "doping_at_that_power_factor_per_cm3": {"300 K": 5e+18}, "seebeck_coefficient_at_that_power_factor_microvolt_per_K": {"300 K": 108}}, "gap_of_these_bands_eV": 0.05}, "ground_state": {"method": "r²SCAN+rVV10", "program": "dft", "energy_above_hull_meV_per_atom": 5, "magnetic_order": "none"}, "notes_on_the_results": {"notes": ["The bands are r²SCAN's, corrected by a fit to HSE06's own levels at 50 k-points. Near the edges the fit misses a point that is left out of it by about 11 meV, on average.", "The bands have a gap of 0.05 eV, against a gap of 0.04 eV in r²SCAN with spin–orbit coupling. A narrow gap or an overlap can change much with the method, and these results with it.", "Within 0.3 eV of their top, the valence bands have maxima at a point near k = (0.02, 0.02, 0.01) (one valley), at a point near k = (0, 0.96, 0.49) (one valley) and at a point near k = (0, 0, 0.38) (2 valleys, 0.30 eV lower). Here k is in the reciprocal axes of the conventional cell. Valleys with a barrier of under 15 meV between them count as one.", "The undoped crystal's own electrons and holes change the coefficient by 10 μV/K or more up to 10¹⁸ per cm³ at 300 K, up to 10¹⁹ at 600 K and up to 10¹⁹ at 900 K, and the second set's often at heavier doping and lower temperature too. Those values hang on the gap, and on giving electrons and holes the same relaxation time.", "The highest power factor is sought among the dopings of 10¹⁷ to 10²¹ per cm³ that give the coefficient the carriers' own sign, and leave the Fermi level within 0.5 eV of the gap. At 300 K its coefficient is under 100 μV/K in size, so the carriers' own conduction of heat would leave a poor thermoelectric."]}, "run_times": {"this_property": ["r²SCAN single point, 2 runs (8 atoms): 5 s (32 k-points) and 10 s (128 k-points) on 4 vCPUs (AMD EPYC).", "r²SCAN single point with band energies (8 atoms, 96 k-points, bands at 102 k-points): 9 s on 16 vCPUs (AMD EPYC).", "r²SCAN single point with band energies, 2 runs (8 atoms, 96 k-points): 8 s (bands at 4 k-points) and 10 s (bands at 17 k-points) on 4 vCPUs (AMD EPYC).", "r²SCAN+SOC single point with band energies, 11 runs (8 atoms, 80 k-points): from 9 s (bands at 9 k-points) to 34 s (bands at 121 k-points) on 16 vCPUs, summing to 4.1 min.", "Gaussian-process model of a hybrid's correction to the bands, 4 runs: 2 to 3 s each on 4 vCPUs (Intel Xeon), summing to 9 s.", "HSE06+SOC single point with band energies, 3 runs (8 atoms, 16 k-points, light settings): from 1.9 min (bands at 12 k-points) to 3.7 min (bands at 18 k-points) on 16 vCPUs, summing to 7.8 min.", "BoltzTraP2, band interpolation and Boltzmann transport (8 atoms, 8 bands, 562 irreducible k-points): 11 s on 4 vCPUs (Intel Xeon).", "BoltzTraP2, band interpolation and search for valleys (8 atoms, 8 bands, 562 irreducible k-points): 9 s on 4 vCPUs (Intel Xeon).", "Together these used 3.3 vCPU-hours."]}}